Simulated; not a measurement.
{"formula": "Mn3As2", "space_group": "C2/m", "property": "Bader charges", "method": {"name": "r²SCAN, with Bader's analysis of the density", "program": "our DFT code", "known_error": "In our tests on over 100 crystals, our DFT code's and VASP's mean charges of an element differed by 0.01 e in the median, and by about 0.3 e at most, in perchlorates, where our DFT code's match a calculation with all the electrons."}, "notes": ["Sites are numbered by element in the order of the structure's list, and are given only where an element's atoms differ by 0.05 e or more.", "A Bader charge is not an oxidation state: in a salt it's usually smaller, and in an alloy it also counts how the atoms share the space.", "Our own script averages the atoms' charges, and gives any maximum of the density on a bond between two like atoms of a non-metal or metalloid to those atoms.", "Electrons between the atoms, as in an electride, count as an atom's unless the density has a maximum there.", "The remaining notes are on the crystal's structure and ground state.", "A non-collinear magnetic order, of which none was calculated, may be lower.", "r²SCAN can give a metal moments that are too large, or that the real one lacks, and can choose the wrong order.", "r²SCAN's large moments on Mn made several metals' volumes over 5% too large in our tests."], "caution": "The crystal's structure or ground state is in some doubt; see the notes after the results.", "values": {"mean_charges_e": {"Mn": 0.82, "As": -1.23}, "charges_of_unlike_sites_e": {"Mn1": 0.98, "Mn2": 0.61, "Mn3": 0.81, "Mn4": 0.85}, "mean_basin_volumes_Å3": {"Mn": 12.7, "As": 23.7}}, "structure": {"cell": {"a": 13.318, "b": 3.73, "c": 9.263, "beta": 132.11}, "sites": [["Mn", "2a", 0, 0, 0], ["Mn", "2d", 0, 0.5, 0.5], ["Mn", "4i", 0.1206, 0, 0.4211], ["Mn", "4i", 0.2003, 0, 0.8282], ["As", "4i", 0.2521, 0, 0.316], ["As", "4i", 0.4419, 0, 0.1606]], "relaxed_in": "r²SCAN", "starting_structure": "a calculated one from the Materials Project"}, "ground_state": {"method": "r²SCAN", "program": "our DFT code", "energy_above_hull_meV_per_atom": 31, "magnetic_order": "antiferromagnetic", "kind_of_order_is_decided_in_this_method": false}, "notes_on_the_results": {"notes": ["The remaining notes are on the crystal's structure and ground state.", "The crystal lies 31 meV per atom above another structure of this formula, one from our own calculations in space group Ibam.", "The magnetic order is undecided, since the lowest states are too close to rank with confidence."]}, "run_times": {"this_property": ["Our DFT code, r²SCAN single point with Bader charges (20 atoms, 320 k-points, spin-polarised): 2.2 min on 16 vCPUs (AMD EPYC)."]}}